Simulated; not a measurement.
{"formula": "Tl2SrPuSe4", "space_group": "P2/m", "property": "relaxed structure and formation energy", "method": {"name": "r²SCAN+rVV10", "program": "dft", "known_error": "On compounds of Pa to Cm in our tests, with or without rVV10, it missed over 50 measured formation enthalpies by 0.07 to 0.08 eV per atom and 147 volumes by 2.2% on average."}, "notes": ["A learned potential took the relaxation's first steps, and DFT finished it. No distortion of lower symmetry was looked for, except any that an order of spins or orbitals brings, so the crystal may be unstable against one.", "The values with spin–orbit coupling rest on a further run, with no atom moved and the spins started along c. All the others leave it out. With Pa to Cm we haven't tested the coupling's effect on the formation energy against measurement, and it can differ much between functionals and between programs.", "The hull is built from a list of measured and predicted phases of these elements, in the same method. Most of those were relaxed by a learned potential and then loosely by DFT, which in a few left the potential's cell as it was.", "In our tests the cohesive energies of Th to Cm missed by up to 1 eV per atom.", "Without spin–orbit coupling, which lowers free atoms of Tl, Pb, Bi and Po, the cohesive energy is too high.", "The density takes Pu's mass number as 244.", "A label such as Tl1 counts that element's sites, in the structure's order.", "Our list of phases has no other structure of this formula, so none was compared.", "A partly filled 5f shell has several states in r²SCAN, and a calculation can end in one that is up to 0.1 eV per atom above the lowest, with another gap and another ranking of the magnetic orders.", "The moments on plutonium are the spins alone, without the orbital moment, which opposes the spin and is usually as large or larger. The real moments on plutonium, and their order, may be quite different, or they may vanish. With five 5f electrons plutonium's real moment is about 1 μB at most, and with six it is zero, so a larger spin here doesn't mean a larger real moment.", "Plutonium has no stable isotope, so this crystal is radioactive.", "r²SCAN+rVV10 can choose the wrong magnetic order, or give one to a crystal that really has none."], "structure": {"cell": {"a": 7.451, "b": 4.311, "c": 7.94, "beta": 108.14}, "sites": [["Tl", "1a", 0, 0, 0], ["Tl", "1e", 0.5, 0.5, 0], ["Sr", "1f", 0, 0.5, 0.5], ["Pu", "1g", 0.5, 0, 0.5], ["Se", "2m", 0.2655, 0, 0.7157], ["Se", "2n", 0.2829, 0.5, 0.29]], "relaxed_in": "r²SCAN+rVV10", "before_relaxation": {"source": "a calculated one from the Alexandria database", "space_group": "P2/m", "cell": {"a": 7.549, "b": 4.347, "c": 8.009, "beta": 108.04}, "sites": [["Tl", "1a", 0, 0, 0], ["Tl", "1e", 0.5, 0.5, 0], ["Sr", "1f", 0, 0.5, 0.5], ["Pu", "1g", 0.5, 0, 0.5], ["Se", "2m", 0.2651, 0, 0.7136], ["Se", "2n", 0.287, 0.5, 0.294]]}}, "values": {"formation_energy_eV_per_atom": -1.36, "energy_above_hull_meV_per_atom": 34, "cohesive_energy_eV_per_atom": 4.01, "band_gap_eV": 0.22, "gap_is_direct": false, "least_direct_gap_eV": 0.31, "density_g_per_cm3": 7.24, "volume_Å3_per_atom": 30.3, "magnetic_order": "antiferromagnetic", "kind_of_order_is_decided_in_this_method": true, "net_moment_μB_per_formula_unit": 0.0, "formation_energy_with_spin_orbit_eV_per_atom": -1.33, "band_gap_with_spin_orbit_eV": 0.19, "dimensions_of_bonding": 3, "is_polar": false, "nearest_neighbours_Å": {"Pu–Se": 2.8, "Sr–Se": 3.06, "Tl–Se": 3.2}, "neighbours": {"Tl1": "6 Se (4 at 3.37 and 2 at 3.43 Å) [TlSe₆ octahedron, angles 79 to 101°]", "Tl2": "6 Se (2 at 3.20 and 4 at 3.22 Å) [TlSe₆ octahedron, angles 77 to 103°]", "Sr": "6 Se (4 at 3.06 and 2 at 3.07 Å) [SrSe₆ octahedron, angles 83 to 97°]", "Pu": "6 Se (2 at 2.80 and 4 at 2.89 Å) [PuSe₆ octahedron, angles 84 to 96°]", "Se1": "1 Pu at 2.80 Å, 2 Sr at 3.06 Å and 3 Tl (2 at 3.22 and 1 at 3.43 Å)", "Se2": "2 Pu at 2.89 Å, 1 Sr at 3.07 Å and 3 Tl (1 at 3.20 and 2 at 3.37 Å)"}, "lowest_mixture_of_other_formulas": [{"formula": "Tl4PuSe4", "space_group": "C2/m", "share_of_atoms": 0.562, "formation_energy_eV_per_atom": -0.864, "structure_is_from": "Alexandria"}, {"formula": "SrSe", "space_group": "Fm-3m", "share_of_atoms": 0.25, "formation_energy_eV_per_atom": -2.388, "structure_is_from": "the Materials Project"}, {"formula": "PuSe2", "space_group": "P2_1/c", "share_of_atoms": 0.188, "formation_energy_eV_per_atom": -1.658, "structure_is_by_analogy": true}], "energy_above_that_mixture_meV_per_atom": 34}, "notes_on_the_results": {"notes": ["Through its 6 Se, Tl1 shares edges with 6 Tl, 4 Sr and 2 Pu, and corners with 6 Pu. Through its 6 Se, Tl2 shares edges with 6 Tl, 2 Sr and 4 Pu, and corners with 6 Sr. Through its 6 Se, Sr shares edges with 6 Tl, 2 Sr and 4 Pu, and corners with 6 Tl. Through its 6 Se, Pu shares edges with 6 Tl, 4 Sr and 2 Pu, and corners with 6 Tl.", "The formation energy is relative to hcp Tl, fcc Sr (ferromagnetic in r²SCAN+rVV10, unlike the real metal; the moments lower that metal by about 8 meV per Sr atom), distorted δ-Pu (not its usual form, antiferromagnetic in r²SCAN+rVV10, unlike the real metal) and trigonal Se.", "Its gap is called direct or indirect in the zone of the magnetic cell, which is twice as large as the crystal's primitive cell and folds its bands. r²SCAN puts the filled 5f levels of plutonium too high and the empty ones too low, so the real gap may be much wider than r²SCAN's.", "Spin–orbit coupling changes the gap by at most a third, and on average narrows the direct gaps by under a third of the least one, so the bands are taken not to be inverted by it."]}, "run_times": {"relaxation_and_ground_state": ["The learned potential PET-OMat, first guess at the structure, which DFT may not use (8 atoms): 8 s on 4 vCPUs (Intel Xeon).", "r²SCAN+rVV10 single point (8 atoms, 36 k-points, spin-polarised): 91 s on 4 vCPUs (Intel Xeon).", "r²SCAN+rVV10 single point, 9 runs (spin-polarised, light settings): from 20 s (8 atoms, 140 k-points) to 91 s (16 atoms, 64 k-points) on 16 vCPUs, summing to 8.4 min.", "r²SCAN+rVV10 relaxation, 4 runs (spin-polarised): from 3.7 min (8 atoms, 384 k-points, 4 steps) to 10 min (16 atoms, 192 k-points, 4 steps) on 16 vCPUs (Intel Xeon), summing to 22 min.", "r²SCAN+rVV10 single point with band energies, 4 runs (16 atoms, spin-polarised): from 27 s (30 k-points, bands at 12 k-points) to 4.5 min (192 k-points, bands at 11 k-points) on 16 vCPUs, summing to 12 min.", "r²SCAN+rVV10+SOC single point with band energies, 2 runs (16 atoms, 30 k-points): 10 min (bands at 12 k-points) and 13 min (with a search for the band edges over many further k-points) on 16 vCPUs.", "Together these used 18 vCPU-hours."]}}